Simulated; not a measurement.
{"film": "amorphous In–Ga–Zn oxide (In:Ga:Zn = 10:1:1)", "defect": "an oxygen vacancy", "method": "Plane-wave PAW DFT in VASP 6.6.1, with the potentials In_d, Ga_d_GW, Zn, O and H, at 450 eV, in a periodic amorphous cell of about 72 metal atoms, made self-consistent at the one k-point (¼, ¼, ¼). Each run begins with a rough one in PBEsol, which in a charged cell gives a BRMIX warning, as it starts from neutral atoms. Every run is a single point at a structure that r²SCAN relaxed in our DFT code, in a cell that a learned potential had quenched. A defect's structure is a minimum from a search about one site. It needn't be the lowest there, nor its charge the stable one. The cell has one defect for about 100 O, and a uniform background cancels any charge. Its O are matched to the perfect film's by the least movement, which also names any vacant site, and a distance from the defect is from the nearest of that site and its H. r²SCAN and LAK are meta-GGAs, and HSE06 is a screened hybrid. A quadrupole coupling, as NMR sees it, is C_Q = eQV_zz/h, where V_zz is the largest principal value in size of the electric field gradient at the nucleus, with the atoms at rest and no spin. η is that tensor's asymmetry, from 0 to 1, and near 1 the sign of C_Q means little. Q is 2.85783 for ²H, −25.58 for ¹⁷O, 772 for ¹¹⁵In, 107 for ⁷¹Ga and 122 for ⁶⁷Zn, in mb (Pyykkö, Mol. Phys. 116, 1328, 2018), the last good to 8%. The cores are frozen, so their polarisation is left out. The atoms described are any H, any hydroxyl's O, the nearest metal to any H on metal and, where electrons are trapped, the nearby metal or pair of metals whose spheres gain most s electrons in r²SCAN. Beside an H, those must also match the metals that hold the electrons in our DFT code. If that leaves no O or no metal, the most changed one is added, which is that within 4 Å whose 1s level the defect moves most, up or down. In, Ga and Zn count as bonded to O within 2.65, 2.35 and 2.5 Å, and to H within 2.45, 2.2 and 2.25, and H to O within 1.3.", "film's_making": "The film is modelled by 7 cubic, periodic and stoichiometric cells of 177 atoms, with no surface and no hydrogen of their own. A learned potential cooled each from a melt, at 30 K/ps from 1,900 to 700 K, at no pressure. Most compositions were cooled more slowly, but those like this one then tend to crystallise. 1 more of this film's cells was dropped for beginning to crystallise. r²SCAN relaxed the cells to zero pressure, though a cube keeps a shear stress of about 1 GPa, and aged them: it put a vacancy (neutral, and +2) or a proton at each O, or a hydride beside each metal atom, relaxed, undid that and relaxed again, and kept any form that was over 0.04 eV lower with no O–O or metal–metal bond. A wider search can still find lower ones. A sputtered or ALD film isn't made so, and its structure may differ.", "known_errors": "Against PySCF's r²SCAN with all electrons in 11 small molecules, the gradients at In, Ga and Zn were on average 10 to 12% too small with the usual potentials, and 2 to 4% with semicore ones, which free the next s and p shells. With either they were about 4% too small at O, and 3% too large at H. In four cells of amorphous InGaZnO₄, semicore potentials raised In's by 10%, Ga's by 9% and Zn's by 4%. No value here is corrected for that. In five defects' cells with the usual potentials, a cutoff of 600 eV or four k-points moved an element's in r²SCAN by under 1% on average. No larger cell was tried, and no second code has repeated a film.", "lab_check": "Against seven measured couplings of Zn, Ga and O in crystalline oxides and hydroxides, r²SCAN's median miss was 20%, which misses our bar of 15%, LAK's 20% and HSE06's 18%. r²SCAN's were 20 to 26% too small at three Ga, 43% at the one Zn, and up to 17% too large at three O. With semicore potentials, which we tried afterwards, its median miss was 18%. We found none at In or H, or in a film.", "series": "Quadrupole couplings: oxygen vacancies in amorphous In–Ga–Zn oxide (In:Ga:Zn = 10:1:1)", "cell": {"name": "cell 4, site 123", "atoms_with_no_defect": "In60 Ga6 Zn6 O105", "side_Å": 13.36, "film's_density_g/cm³": 6.57}, "charge": "+2", "metals_about_the_vacant_site_in_the_perfect_film": "In4", "atoms_within_4_Å_of_the_defect_or_described_below,_by_their_numbers_in_this_cell,_xyz_in_Å": "the vacant site: 0.00 0.00 0.00; O 124: -0.70 -0.09 -1.20; In 30: -0.75 2.01 -0.07; In 28: -1.88 -1.41 -0.10; O 92: 1.17 1.88 0.91; In 18: 0.92 -1.19 -2.06; In 3: 1.20 0.15 2.29; O 121: 1.90 -1.50 1.37; O 106: -1.82 -1.18 1.95; O 75: -0.49 2.54 -2.06; O 110: -0.46 0.92 3.23; O 154: -2.84 1.82 0.38; Zn 71: -1.36 0.97 -2.97; O 172: 1.56 -2.82 -1.11; O 113: -1.14 -3.29 0.46; O 95: 1.92 0.10 -3.32; In 11: -2.47 0.41 3.07", "nuclei": [{"nucleus": "¹⁷O of atom 124", "is": "the most changed O within 4 Å", "neighbours_(and_how_many_O_each_metal_has)": "In at 2.09 Å (5 O), In at 2.13 Å (4 O), Zn at 2.17 Å (4 O), In at 2.39 Å (5 O)", "from_the_defect_Å": 1.39, "in_the_perfect_film": "Zn at 1.98 Å (4 O), Zn at 1.99 Å (5 O), In at 2.13 Å (5 O), In at 2.14 Å (5 O)", "moved_from_there_Å": 1.33, "in_the_perfect_film_in_r²SCAN": {"C_Q_MHz": -1.79, "η": 0.7}, "C_Q_MHz": {"r²SCAN": 2.46, "LAK": 2.18, "HSE06": 2.71}, "η": {"r²SCAN": 0.5, "LAK": 0.55, "HSE06": 0.47}}, {"nucleus": "¹¹⁵In of atom 28", "is": "the most changed metal within 4 Å", "neighbours": "O at 2.06, 2.08, 2.09, 2.09 and 2.38 Å; nearest metal In at 3.11 Å", "from_the_defect_Å": 2.36, "in_the_perfect_film": "O at 2.08, 2.11, 2.12, 2.14 and 2.17 Å; nearest metal In at 3.16 Å", "moved_from_there_Å": 0.22, "in_the_perfect_film_in_r²SCAN": {"C_Q_MHz": 189, "η": 0.79}, "C_Q_MHz": {"r²SCAN": 133, "LAK": 132, "HSE06": 138}, "η": {"r²SCAN": 0.47, "LAK": 0.47, "HSE06": 0.51}}], "other_atoms_within_4_Å": {"columns": "the atom (and its neighbours), its distance from the defect in Å, C_Q in MHz in the perfect film in r²SCAN, the same here in r²SCAN, LAK and HSE06, and η here in r²SCAN", "rows": ["In 30 (5 O) 2.14 -152 192 189 205 0.10", "O 92 (In4) 2.39 1.35 2.27 2.12 2.38 0.88", "In 18 (4 O, was 5 O) 2.54 174 -279 -275 -297 0.26", "In 3 (5 O) 2.59 -340 -378 -374 -403 0.22", "O 121 (In3) 2.79 5.01 4.49 4.30 4.64 0.69", "O 106 (In3) 2.92 4.52 4.28 3.93 4.54 0.10", "O 75 (In3Zn) 3.31 1.68 2.13 2.00 2.30 0.56", "O 110 (In3) 3.38 4.84 4.95 4.60 5.20 0.28", "O 154 (In3) 3.39 4.57 4.48 4.13 4.79 0.43", "Zn 71 (4 O) 3.41 -18.8 -25.2 -25.6 -26.2 0.94", "O 172 (In3) 3.41 6.56 6.84 6.42 7.15 0.59", "O 113 (In3Ga) 3.51 2.02 -2.25 -2.09 -2.42 0.91", "O 95 (In3Zn) 3.84 -2.71 -2.77 -2.69 -2.89 0.47", "In 11 (5 O) 3.96 390 388 386 407 0.28"]}, "run_times": ["r²SCAN ground state, with core levels and field gradients, in VASP, 2 runs (176 to 177 atoms): 661 to 759 s each on 16 vCPUs (Intel Xeon).", "LAK ground state, with core levels and field gradients, in VASP (176 atoms): 1,096 s on 16 vCPUs (AMD EPYC).", "HSE06 ground state, with core levels and field gradients, in VASP (176 atoms): 3,139 s on 16 vCPUs (Intel Xeon)."]}